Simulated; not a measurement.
{"formula": "BaAu2S2", "space_group": "I4_1/amd", "property": "orbital make-up of the electronic states", "method": {"name": "r²SCAN+rVV10, with Löwdin's projections of the states", "program": "our DFT code", "known_error": "In our tests on 61 crystals, our DFT code and VASP agreed within 0.05 eV on a centre and 1 point on a share nine times in ten, but another choice of orbitals often changes a share by 10 to 60% of itself, and typically moves a centre by 0.1 eV, or by 0.3 for an early metal's d and 0.7 for a metal's p."}, "notes": ["Our DFT code projects the states on free atoms' orbitals, made orthogonal by Löwdin's method, and our own script averages over energy, so counts and shares are approximate.", "A shell's centre is the mean energy of the middle 80% of its filled states, over all its element's atoms, and its marks are the means around their 10% and 90% points. Its count includes its share of the bonds, so a formally empty shell has one too.", "Energies are from the valence-band top, and states are counted down to −12 eV, or −17 for Ba 5p and S 3p. A shell may have gaps between its marks, so its centre is a mean and needn't be a level. Weight in a distant band can pull a mark far out, and the centre too.", "The shares of the highest filled and the lowest empty state are means over any states that are degenerate with them. Those within 0.3 eV can differ, since a flatter band nearby can outweigh that state.", "The rest of the states lies in shells that aren't named, such as most elements' outer s, or in no orbital, as between the atoms. Most metals' empty p shells aren't projected on, so their neighbours' counts and shares take in part of that weight.", "The empty d shell of Ba is projected on for the shares, and not for the counts.", "The d shell of Ba is wide enough to take in part of the neighbours' states, so its weight in the filled states can be too high.", "These states are calculated without spin–orbit coupling, which would split Au 5d and Ba 5p.", "The remaining notes are on the crystal's structure and ground state.", "The gap in r²SCAN+rVV10 is typically 20 to 30% too narrow, by our tests."], "values": {"filled_shells": {"Ba 5p": {"electrons_per_atom": 6.0, "centre_eV": -12.45, "lower_mark_eV": -13.5, "upper_mark_eV": -11.8}, "Au 5d": {"electrons_per_atom": 9.6, "centre_eV": -2.95, "lower_mark_eV": -4.8, "upper_mark_eV": -1.3}, "S 3p": {"electrons_per_atom": 5.0, "centre_eV": -2.79, "lower_mark_eV": -5.5, "upper_mark_eV": -0.7}}, "shares_within_0.3_eV_of_the_valence_band_top_percent": {"S 3p": 57, "Au 5d": 31, "Ba 5d": 4, "the rest": 7}, "shares_within_0.3_eV_of_the_conduction_band_bottom_percent": {"Ba 5d": 74, "S 3p": 4, "Au 5d": 2, "the rest": 19}, "shares_of_the_highest_filled_state_percent": {"S 3p": 70, "Au 5d": 28, "the rest": 3}, "shares_of_the_lowest_empty_state_percent": {"Ba 5d": 76, "S 3p": 3, "Au 5d": 3, "the rest": 18}}, "structure": {"origin_choice": 2, "cell": {"a": 6.41, "c": 12.803}, "sites": [["Ba", "4a", 0, 0.75, 0.125], ["Au", "8d", 0, 0, 0.5], ["S", "8e", 0, 0.25, 0.1201]], "relaxed_in": "r²SCAN+rVV10", "starting_structure": "a measured one from the Crystallography Open Database"}, "ground_state": {"method": "r²SCAN+rVV10", "program": "our DFT code", "energy_above_hull_meV_per_atom": 0, "magnetic_order": "none"}, "notes_on_the_results": {"notes": ["The highest energy at which Ba 5p holds most of the states is −11.53 eV, and the next band begins 5.55 eV above that."]}, "run_times": {"this_property": ["Our DFT code, r²SCAN+rVV10 single point with density of states, 2 runs (10 atoms, 5×5×5 k-mesh, 10×10×10 k-mesh for the density of states): 10 to 12 s each on 16 vCPUs (AMD EPYC).", "Of these, the runs added for the analysis of the shells used 2.7 vCPU-minutes.", "Of these, the runs added for the analysis of the band edges used 3.2 vCPU-minutes."]}}